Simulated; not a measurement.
{"formula": "FrRbSnO3", "space_group": "C2/c", "property": "electric field gradients and quadrupole couplings", "method": {"name": "r²SCAN", "program": "dft", "known_error": "In our tests on 74 crystals, 83 quadrupole couplings of various elements lay typically 10% from the measured ones, and within 25% four times in five, though small ones can be far off."}, "notes": ["The gradients are for atoms at rest. Vzz is the tensor's principal value of largest size. A coupling is the size of eQVzz/h, for the isotope's tabulated quadrupole moment Q (Stone, IAEA, INDC(NDS)-0833, 2021). A site's number counts its element's sites in the structure's order.", "Spin–orbit coupling is left out, which can move the gradients at and beside Sn. In our tests it moved some heavy elements' by next to nothing, and Bi's in Bi₂Se₃ by over half.", "We haven't compared a gradient at Fr with measurement, so the known error doesn't cover it.", "The remaining notes are on the crystal's structure and ground state.", "Nearly all the compounds of Fr from which the hull is built are copies of like elements' compounds, so a missing competing phase is likelier than usual.", "The gap of an oxide of Zn, Cd, In or tetravalent Sn in r²SCAN is often half the real one."], "caution": "Some of these results are doubtful; see the notes after them.", "structure": {"cell": {"a": 6.684, "b": 13.054, "c": 5.913, "beta": 98.31}, "sites": [["Fr", "4e", 0, 0.2515, 0.25], ["Rb", "4e", 0, 0.5884, 0.25], ["Sn", "4e", 0, 0.9517, 0.25], ["O", "4e", 0, 0.8026, 0.25], ["O", "8f", 0.1913, 0.027, 0.4944]], "relaxed_in": "r²SCAN", "starting_structure": "a guess, made by putting other elements into another crystal's structure, with its cell estimated from like compounds, by learned potentials and a fit to DFT's volumes"}, "values": {"sites": {"Fr": {"Vzz_1e21_V_per_m2": -24.2, "asymmetry": 0.8}, "Rb": {"Vzz_1e21_V_per_m2": 5.32, "asymmetry": 0.92, "Vzz_axis": "at 90° to its shortest bond (to O)", "isotope": "87Rb", "quadrupole_coupling_size_MHz": 17.2, "highest_NQR_line_MHz": 9.71}, "Sn": {"Vzz_1e21_V_per_m2": 10.3, "asymmetry": 0.95}, "O1": {"Vzz_1e21_V_per_m2": 9.53, "asymmetry": 0.4, "isotope": "17O", "quadrupole_coupling_size_MHz": 5.9, "highest_NQR_line_MHz": 1.72}, "O2": {"Vzz_1e21_V_per_m2": 7.14, "asymmetry": 0.59, "isotope": "17O", "quadrupole_coupling_size_MHz": 4.42, "highest_NQR_line_MHz": 1.25}}}, "ground_state": {"method": "r²SCAN", "program": "dft", "energy_above_hull_meV_per_atom": 2, "magnetic_order": "none"}, "notes_on_the_results": {"notes": ["Where the asymmetry is near 1, Vzz's sign and axis say little."]}, "run_times": {"this_property": ["r²SCAN single point with electric field gradients (12 atoms, 160 k-points): 36 s on 4 vCPUs (Intel Xeon)."]}}